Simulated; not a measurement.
{"formula": "Ca3Pd2Pt7", "space_group": "R-3m", "property": "relaxed structure and formation energy", "method": {"name": "r²SCAN", "program": "our DFT code", "known_error": "On alloys and other crystals with few anions or none in our tests, it missed measured formation enthalpies by 0.05 eV per atom and volumes by 1.5% on average. Its competing phases and elements may have used any of our builds. Put on one zero, their energies agreed within 0.13 meV per atom in nine of ten, but about one magnetic run in fifty ended in another state."}, "notes": ["A learned potential took the relaxation's first steps, and DFT finished it. No distortion of lower symmetry was looked for, except any that an order of spins or orbitals brings, so the crystal may be unstable against one.", "The values with spin–orbit coupling rest on a further run, with no atom moved. All the others leave it out. In our tests on six compounds, our DFT code and VASP differed by 0.01 eV per atom on average in the coupling's effect on the formation energy.", "The hull is built from a list of measured and predicted phases of these elements, in the same method. Most of those were relaxed by a learned potential and then loosely by DFT, which in a few left the potential's cell as it was.", "In our tests the cohesive energies of 22 transition metals missed by 0.4 eV per atom on average, and a compound carries its elements' errors in proportion.", "The states at the Fermi level are averaged over about 0.1 eV.", "A label such as Ca1 counts that element's sites, in the structure's order.", "The formation energy is relative to fcc Ca, fcc Pd (ferromagnetic in r²SCAN, unlike the real metal; the moments lower that metal by about 10 meV per Pd atom) and fcc Pt.", "Our list of phases has no other structure of this formula, so none was compared."], "structure": {"cell": {"a": 5.361, "c": 26.479}, "sites": [["Ca", "3a", 0, 0, 0], ["Ca", "6c", 0, 0, 0.1408], ["Pd", "6c", 0, 0, 0.3322], ["Pt", "3b", 0, 0, 0.5], ["Pt", "18h", 0.1651, 0.8349, 0.2484]], "relaxed_in": "r²SCAN", "before_relaxation": {"source": "a calculated one from the Open Quantum Materials Database", "space_group": "R-3m", "cell": {"a": 5.397, "c": 26.79}, "sites": [["Ca", "3a", 0, 0, 0], ["Ca", "6c", 0, 0, 0.1409], ["Pd", "6c", 0, 0, 0.3322], ["Pt", "3b", 0, 0, 0.5], ["Pt", "18h", 0.1652, 0.8348, 0.2482]]}}, "values": {"formation_energy_eV_per_atom": -0.821, "energy_above_hull_meV_per_atom": 0, "cohesive_energy_eV_per_atom": 5.34, "band_gap_eV": 0.0, "states_at_fermi_level_per_eV_per_atom": 0.5, "unenhanced_sommerfeld_coefficient_mJ_per_K2_per_mol_of_atoms": 1.18, "density_g_per_cm3": 12.84, "volume_Å3_per_atom": 18.31, "magnetic_order": "none", "formation_energy_with_spin_orbit_eV_per_atom": -0.8, "band_gap_with_spin_orbit_eV": 0.0, "states_at_fermi_level_with_spin_orbit_per_eV_per_atom": 0.5, "dimensions_of_bonding": 3, "is_polar": false, "nearest_neighbours_Å": {"Pt–Pt": 2.66, "Pd–Pt": 2.7, "Ca–Pt": 3.06, "Ca–Pd": 3.1}, "neighbours": {"Ca1": "6 Pd at 3.10 Å, 12 Pt at 3.50 Å and 2 Ca at 3.73 Å", "Ca2": "12 Pt (6 at 3.06, 3 at 3.17 and 3 at 3.24 Å) and 4 Ca (3 at 3.38 and 1 at 3.73 Å)", "Pd": "6 Pt (3 at 2.70 and 3 at 2.76 Å), 3 Ca at 3.10 Å and 3 Pd at 3.10 Å", "Pt1": "6 Pt at 2.67 Å and 6 Ca at 3.17 Å [icosahedron]", "Pt2": "5 Pt (2 at 2.66, 1 at 2.67 and 2 at 2.70 Å), 2 Pd at 2.70 and 2.76 Å and 5 Ca (2 at 3.06, 1 at 3.24 and 2 at 3.50 Å) [icosahedron]"}, "lowest_mixture_of_other_formulas": [{"formula": "Ca3PdPt8", "space_group": "R3m", "share_of_atoms": 0.5, "formation_energy_eV_per_atom": -0.81, "structure_is_from": "Alexandria"}, {"formula": "CaPdPt2", "space_group": "R-3m", "share_of_atoms": 0.5, "formation_energy_eV_per_atom": -0.781, "structure_is_from": "OQMD"}], "energy_above_that_mixture_meV_per_atom": -25}, "notes_on_the_results": {"notes": ["The relaxed crystal is itself among the listed phases, one from OQMD.", "No lower state came from starting with parallel spins."]}, "run_times": {"relaxation_and_ground_state": ["The learned potential PET-MAD, first guess at the structure, which DFT may not use (12 atoms): 13 s on 4 vCPUs (Intel Xeon).", "Our DFT code, r²SCAN single point, 5 runs (12 atoms): from 11 s (49 k-points, spin-polarised) to 26 s (500 k-points) on 4 vCPUs (AMD EPYC), summing to 92 s.", "Our DFT code, r²SCAN relaxation, 2 runs (12 atoms): 9 s (196 k-points, 5 steps) and 14 s (500 k-points, 3 steps) on 16 vCPUs (AMD EPYC).", "Our DFT code, r²SCAN single point with band energies (12 atoms, 242 k-points, bands at 98 k-points): 11 s on 16 vCPUs (AMD EPYC).", "Our DFT code, r²SCAN single point with density of states (12 atoms, 108 k-points, 864-point k-mesh for the density of states): 13 s on 16 vCPUs (AMD EPYC).", "Our DFT code, r²SCAN+SOC single point with density of states (12 atoms, 108 k-points, 864-point k-mesh for the density of states): 39 s on 16 vCPUs (AMD EPYC).", "Together these used 30 vCPU-minutes."]}}